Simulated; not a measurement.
{"formula": "BiGaF6", "space_group": "R-3", "property": "electric field gradients and quadrupole couplings", "method": {"name": "r²SCAN", "program": "dft", "known_error": "In our tests on 74 crystals, 83 quadrupole couplings of various elements lay typically 10% from the measured ones, and within 25% four times in five, though small ones can be far off."}, "notes": ["The gradients are for atoms at rest. Vzz is the tensor's principal value of largest size. A coupling is the size of eQVzz/h, for the isotope's tabulated quadrupole moment Q (Stone, IAEA, INDC(NDS)-0833, 2021, and for Bi arXiv:2503.19488). The gradients are calculated with harder PAW data than usual, which can change the gradients at elements other than Bi by about a tenth.", "Spin–orbit coupling is left out, which can move the gradients at and beside Bi. In our tests it moved some heavy elements' by next to nothing, and Bi's in Bi₂Se₃ by over half.", "The remaining notes are on the crystal's structure and ground state.", "Without spin–orbit coupling, the gap in r²SCAN of a compound of Pb, Bi or Po can be far wider than the real one, as it is in PbTe and Bi₂Te₃.", "With spin–orbit coupling a gap in r²SCAN is usually too narrow, so it needn't be nearer the real one than the gap without."], "structure": {"cell": {"a": 5.265, "c": 14.529}, "sites": [["Bi", "3a", 0, 0, 0], ["Ga", "3b", 0, 0, 0.5], ["F", "18f", 0.0048, 0.2946, 0.5758]], "relaxed_in": "r²SCAN", "starting_structure": "a calculated one from the Alexandria database"}, "values": {"sites": {"Bi": {"Vzz_1e21_V_per_m2": -3.23, "asymmetry": 0.0, "Vzz_axis": "along c", "isotope": "209Bi", "quadrupole_coupling_size_MHz": 32.9, "highest_NQR_line_MHz": 5.49}, "Ga": {"Vzz_1e21_V_per_m2": -0.56, "asymmetry": 0.0, "isotope": "69Ga", "quadrupole_coupling_size_MHz": 2.31, "highest_NQR_line_MHz": 1.15}, "F": {"Vzz_1e21_V_per_m2": 10.9, "asymmetry": 0.27}}}, "ground_state": {"method": "r²SCAN", "program": "dft", "energy_above_hull_meV_per_atom": 40, "magnetic_order": "none"}, "notes_on_the_results": {"notes": ["By Löwdin's projections, Bi's p orbital along the axis of Vzz holds 0.38 electrons, and the two across it 0.38 each on average. These counts move charge from anions to cations, so they compare only between sites with like neighbours, and to about 0.03 electron. In our tests an imbalance of under 0.2 electron followed the gradient poorly."]}, "run_times": {"this_property": ["r²SCAN single point with electric field gradients (8 atoms, 7×7×7 k-mesh, 800 eV cutoff): 16 s on 4 vCPUs (AMD EPYC).", "r²SCAN single point (8 atoms, 7×7×7 k-mesh): 7 s on 4 vCPUs (AMD EPYC).", "Together these used 92 vCPU-seconds."]}}